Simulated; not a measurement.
{"formula": "Fe2CoNi5", "space_group": "Pbam", "property": "electric field gradients and quadrupole couplings", "method": {"name": "r²SCAN", "program": "our DFT code", "known_error": "In our tests on 74 crystals, none a known magnet or with a U, 83 quadrupole couplings lay typically 10% from the measured ones, but small ones can be far off, and in four salts with nearly degenerate d orbitals Fe's Mössbauer splittings were mostly 1.6 to 3 times too large."}, "notes": ["The gradients are for atoms at rest. Vzz is the tensor's principal value of largest size. A coupling is the size of eQVzz/h, for the isotope's tabulated quadrupole moment Q (Stone, IAEA, INDC(NDS)-0833, 2021). A site's number counts its element's sites in the structure's order.", "The gradients are those of the magnetic state, whose order, uneven filling of the orbitals or slight distortion can give a site a gradient or an asymmetry that the structure's symmetry forbids. Where it makes a site's atoms differ, the largest is given. An NQR line leaves out the hyperfine field of that order, which would split it.", "The remaining notes are on the crystal's structure and ground state.", "r²SCAN puts the magnetic metals Cr, Fe and Co too low in energy beside many of their compounds, so one that has been made can seem unstable, most of all where that element is among its competing phases.", "r²SCAN can give a metal moments that are too large, or that the real one lacks, and can choose the wrong order."], "caution": "Some of these results are doubtful; see the notes after them.", "values": {"sites": {"Fe": {"Vzz_1e21_V_per_m2": 0.63, "asymmetry": 0.07}, "Co": {"Vzz_1e21_V_per_m2": -0.82, "asymmetry": 0.02, "Vzz_axis": "at 89° to its shortest bond (to Fe)", "isotope": "59Co", "quadrupole_coupling_size_MHz": 8.37, "highest_NQR_line_MHz": 1.79}, "Ni1": {"Vzz_1e21_V_per_m2": -1.3, "asymmetry": 0.05, "isotope": "61Ni", "quadrupole_coupling_size_MHz": 5.09, "highest_NQR_line_MHz": 2.55}, "Ni2": {"Vzz_1e21_V_per_m2": -1.25, "asymmetry": 0.08, "isotope": "61Ni", "quadrupole_coupling_size_MHz": 4.89, "highest_NQR_line_MHz": 2.45}, "Ni3": {"Vzz_1e21_V_per_m2": 0.83, "asymmetry": 0.67, "isotope": "61Ni", "quadrupole_coupling_size_MHz": 3.25, "highest_NQR_line_MHz": 1.74}}}, "structure": {"cell": {"a": 4.98, "b": 9.967, "c": 3.501}, "sites": [["Fe", "4g", 0.2428, 0.1232, 0], ["Co", "2b", 0, 0, 0.5], ["Ni", "2d", 0, 0.5, 0.5], ["Ni", "4g", 0.2427, 0.3736, 0], ["Ni", "4h", 0.0081, 0.7497, 0.5]], "relaxed_in": "r²SCAN", "starting_structure": "a calculated one from the Alexandria database"}, "ground_state": {"method": "r²SCAN", "program": "our DFT code", "energy_above_hull_meV_per_atom": 10, "magnetic_order": "ferromagnetic"}, "notes_on_the_results": {"notes": ["Among the atoms of Co, Vzz lies along 2 different directions.", "By Löwdin's projections, Co's d orbitals hold 7.81 electrons, and dxy + dx²−y² − (dxz + dyz)/2 − dz² is −0.02, with z along the axis of Vzz. These counts move charge from anions to cations, so they compare only between sites with like neighbours, and to about 0.03 electron. A positive imbalance makes Vzz more positive, but uneven p orbitals, which aren't counted, often outweigh it.", "The gradient at Ni1, Ni2 and Ni3 is less sure than the known error says. In our repeats of gradients over 0.3 × 10²¹ V/m² that passed our other checks, our DFT code's and VASP's sizes differed by over a quarter at 17 of 48 sites of Ni and 12 of 44 of Ir, against 4% of all others.", "At Fe, Ni1, Ni2 and Ni3, a coarser mesh of k-points may change the gradient by up to a quarter, or by 0.04 × 10²¹ V/m² where it is small."]}, "run_times": {"this_property": ["Our DFT code, r²SCAN single point with electric field gradients, 2 runs (16 atoms, spin-polarised): 77 s (512 k-points) and 1.8 min (1,100 k-points) on 16 vCPUs (AMD EPYC).", "Our DFT code, r²SCAN single point (16 atoms, 512 k-points, spin-polarised): 54 s on 16 vCPUs (AMD EPYC).", "Together these used 63 vCPU-minutes."]}}